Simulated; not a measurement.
{"formula": "C10H24Mn2O14", "space_group": "P-1", "property": "magnetic ordering temperature, exchange couplings and magnons", "method": {"name": "r²SCAN+rVV10 fit to collinear orders' energies, with a classical Monte Carlo", "program": "The DFT code and UppASD 6.0.2", "known_error": "On insulators in our tests, it came within a quarter of the measured ordering temperature for 8 of 17, and was mostly too high."}, "notes": ["These values belong to the calculated collinear order, which may well not be the real one, and another order would have others.", "The couplings are from the energies of collinear orders, with the relaxed crystal held. 18 runs were made, in cells of up to 100 atoms. The k-meshes have 12 to 27 points.", "The Curie–Weiss temperature is much rougher than an ordering temperature, and can have the wrong sign where couplings compete.", "A coupling's neighbours are the number of such pairs that an atom of its first site has, on average.", "With the same couplings, quantum spins S would have mean-field and Curie–Weiss temperatures (S + 1)/S times as large as these classical ones.", "For Cr, Mn, Fe and Ni, r²SCAN's couplings are about 1.2 to 2.2 times too strong (judging by Alaei et al., arXiv:2504.15764). Classical spins order too low, which partly hides that in the temperature.", "The remaining notes are on the crystal's structure and ground state.", "Without a U, the gap in r²SCAN+rVV10 of a compound with moments on an open d shell can be several times too narrow.", "r²SCAN+rVV10 can choose the wrong magnetic order, or give one to a crystal that really has none."], "caution": "Some of these results are doubtful; see the notes after them.", "values": {"neel_temperature_K": null, "mean_field_temperature_K": null, "curie_weiss_temperature_K": -5.8, "model_keeps_the_order": null, "magnon_bandwidth_meV": null, "mean_spins_with_what_they_induce_μB": {"Mn": 5.0}, "chief_couplings": [{"pair": "Mn–Mn", "distance_Å": 4.35, "neighbours": 1, "spins": "opposed", "J_meV": -1.13}, {"pair": "Mn–Mn", "distance_Å": 5.34, "neighbours": 1, "spins": "opposed", "J_meV": -0.13}, {"pair": "Mn–Mn", "distance_Å": 5.61, "neighbours": 1, "spins": "opposed", "J_meV": -0.2}, {"pair": "Mn–Mn", "distance_Å": 7.77, "neighbours": 2, "spins": "parallel", "J_meV": -0.02}]}, "structure": {"cell": {"a": 7.569, "b": 7.818, "c": 7.77, "alpha": 85.07, "beta": 81.72, "gamma": 70.67}, "sites": [["Mn", "2i", 0.2207, 0.1571, 0.1176], ["H", "2i", 0.0157, 0.3519, 0.8566], ["H", "2i", 0.0624, 0.8149, 0.089], ["H", "2i", 0.1898, 0.0932, 0.7359], ["H", "2i", 0.1937, 0.9201, 0.6477], ["H", "2i", 0.2048, 0.4515, 0.4888], ["H", "2i", 0.3001, 0.3737, 0.6835], ["H", "2i", 0.3165, 0.0908, 0.4469], ["H", "2i", 0.3031, 0.5795, 0.9399], ["H", "2i", 0.3434, 0.5208, 0.1542], ["H", "2i", 0.3663, 0.6836, 0.4412], ["H", "2i", 0.4435, 0.6331, 0.6465], ["H", "2i", 0.5081, 0.0779, 0.3279], ["C", "2i", 0.0787, 0.6237, 0.698], ["C", "2i", 0.2511, 0.4956, 0.5998], ["C", "2i", 0.405, 0.5677, 0.0303], ["C", "2i", 0.4101, 0.756, 0.0552], ["C", "2i", 0.411, 0.5725, 0.5382], ["O", "2i", 0.0405, 0.44, 0.2106], ["O", "2i", 0.0491, 0.7928, 0.6915], ["O", "2i", 0.0525, 0.2221, 0.9003], ["O", "2i", 0.2509, 0.88, 0.0826], ["O", "2i", 0.2629, 0.0074, 0.6456], ["O", "2i", 0.3694, 0.1289, 0.3319], ["O", "2i", 0.4356, 0.2166, 0.9473]], "relaxed_in": "r²SCAN+rVV10", "starting_structure": "a measured one from the Crystallography Open Database"}, "ground_state": {"method": "r²SCAN+rVV10", "program": "dft", "energy_above_hull_meV_per_atom": 67, "magnetic_order": "antiferromagnetic"}, "notes_on_the_results": {"notes": ["They are fitted to E = −Σ J e·e over pairs of unit vectors, so a positive J favours parallel spins. There are 7 couplings, out to 7.8 Å, which take in those of longer bonds. Of the couplings, 3 are too small to tell from none, and taken as none. The fit misses the energies by 0.02 meV per spin, where those energies span 1.5 meV per spin.", "All of one atom's couplings add up to: Mn +1.43 meV. In such a sum each counts as positive where it favours this order. In the model, parallel spins lie 1.5 meV per spin above this order, with the structure held.", "Cooled in UppASD, the model ends in another collinear order, 0.03 meV per spin below this order. That gain is 4.1% of the cooled state's energy. In that state the Mn–Mn pairs at 7.77 Å that are parallel in this order have a mean cosine of −1.00. The gain is under twice what the fit misses its own energies by, so it doesn't show which state is really lower.", "In a classical Monte Carlo (UppASD) the cooled state orders at 1.6 K, against 5.8 K in mean field. Since that state isn't the collinear order that was calculated, neither of its temperatures is given as a value.", "The remaining notes are on the crystal's structure and ground state.", "Its volume ends 5% smaller than in the measured structure from which it began. The calculation leaves out thermal and zero-point expansion."]}, "run_times": {"this_property": ["r²SCAN+rVV10 single point, 18 runs (spin-polarised): from 14 s (50 atoms, 3×3×3 k-mesh) to 29 s (100 atoms, 12 k-points) on 16 vCPUs (AMD EPYC), summing to 6.0 min.", "UppASD, classical Heisenberg Monte Carlo temperature scan with the model's ground state (2 spins and 5 couplings per cell, supercells of some thousands of spins): 36 s on 16 vCPUs (AMD EPYC).", "Together these used 1.8 vCPU-hours."]}}